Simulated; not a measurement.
{"formula": "Sc6CS3", "space_group": "P2_1/c", "property": "plasma frequency and Fermi velocity", "method": {"name": "r²SCAN", "program": "The DFT code and BoltzTraP2 26.3.1", "known_error": "In our tests on 28 metals, its plasma frequencies missed the measured ones by 13% in the median and were mostly too high, most of all in the magnets Fe and FeSn, at 1.7 and 2.6 times the measured."}, "notes": ["BoltzTraP2 interpolated the bands from 3376 irreducible k-points. The sums over the Fermi surface are at 300 K, without spin–orbit coupling. The plasma frequency is Drude's, unscreened. All electrons are taken to have one mean free path λ, which isn't calculated. Correlations that make electrons heavier are left out."], "values": {"plasma_frequency_eV": 1.67, "rms_fermi_velocity_1e5_m_per_s": 1.65, "resistivity_times_mean_free_path_1e-16_ohm_m2": 31.3, "lowest_plasma_frequency_eV": 1.39, "highest_plasma_frequency_eV": 1.92, "resistivity_times_mean_free_path_along_best_axis_1e-16_ohm_m2": 24.1, "resistivity_times_mean_free_path_along_worst_axis_1e-16_ohm_m2": 44.4}, "structure": {"cell": {"a": 5.895, "b": 6.672, "c": 10.396, "beta": 119.77}, "sites": [["Sc", "4e", 0.0936, 0.2055, 0.4367], ["Sc", "4e", 0.2455, 0.6668, 0.4205], ["Sc", "4e", 0.3869, 0.026, 0.2271], ["C", "2a", 0, 0, 0], ["S", "2d", 0.5, 0, 0.5], ["S", "4e", 0.1654, 0.1206, 0.7186]], "relaxed_in": "r²SCAN", "starting_structure": "a calculated one from the Alexandria database"}, "ground_state": {"method": "r²SCAN", "program": "dft", "energy_above_hull_meV_per_atom": 123, "magnetic_order": "none"}, "notes_on_the_results": {"notes": ["The plasma frequency is 1.92 eV normal to the ab plane, 1.67 along a and 1.39 along b, with a root mean square of 1.67. On their own k-mesh, these sums have 0.70 states per eV and atom at the Fermi level.", "The resistivity times λ is 24.1 × 10⁻¹⁶ Ω m² at 10° from the normal to the ab plane, 31.4 at 10° from a and 44.4 along b, with a harmonic mean of 31.3."]}, "run_times": {"this_property": ["r²SCAN single point with band energies, 11 runs (20 atoms, 120 k-points): from 20 s (bands at 72 k-points) to 2.4 min (bands at 1,222 k-points) on 16 vCPUs, summing to 13 min.", "BoltzTraP2, band interpolation and Boltzmann transport, 4 runs (20 atoms, 10 bands): from 3 s (72 irreducible k-points) to 7 s (1,222 irreducible k-points) on 4 vCPUs (AMD EPYC), summing to 17 s.", "BoltzTraP2, band interpolation and Boltzmann transport (20 atoms, 10 bands, 3,376 irreducible k-points): 46 s on 32 vCPUs (AMD EPYC).", "Together these used 3.9 vCPU-hours."]}}